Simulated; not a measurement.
{"formula": "ZrRhPdAl", "space_group": "F-43m", "property": "plasma frequency and Fermi velocity", "method": {"name": "r²SCAN", "program": "The DFT code and BoltzTraP2 26.3.1", "known_error": "In our tests on 28 metals, its plasma frequencies missed the measured ones by 13% in the median and were mostly too high, most of all in the magnets Fe and FeSn, at 1.7 and 2.6 times the measured."}, "notes": ["BoltzTraP2 interpolated the bands from 120 irreducible k-points. The sums over the Fermi surface are at 300 K, without spin–orbit coupling. The plasma frequency is Drude's, unscreened. All electrons are taken to have one mean free path λ, which isn't calculated. Correlations that make electrons heavier are left out."], "values": {"plasma_frequency_eV": 4.34, "rms_fermi_velocity_1e5_m_per_s": 4.21, "resistivity_times_mean_free_path_1e-16_ohm_m2": 11.5}, "structure": {"cell": {"a": 6.363}, "sites": [["Zr", "4a", 0, 0, 0], ["Rh", "4c", 0.25, 0.25, 0.25], ["Pd", "4d", 0.75, 0.75, 0.75], ["Al", "4b", 0.5, 0.5, 0.5]], "relaxed_in": "r²SCAN", "starting_structure": "a calculated one from the Alexandria database"}, "ground_state": {"method": "r²SCAN", "program": "dft", "energy_above_hull_meV_per_atom": 56, "magnetic_order": "none"}, "notes_on_the_results": {"notes": ["On their own k-mesh, these sums have 0.65 states per eV and atom at the Fermi level."]}, "run_times": {"this_property": ["r²SCAN single point with band energies, 3 runs (4 atoms, 9×9×9 k-mesh): from 9 s (bands at 56 k-points) to 20 s (bands at 320 k-points) on 4 vCPUs (Intel Xeon), summing to 43 s.", "BoltzTraP2, band interpolation and Boltzmann transport, 2 runs (4 atoms, 3 bands): 6 s (56 irreducible k-points) and 6 s (120 irreducible k-points) on 4 vCPUs (Intel Xeon).", "Together these used 3.7 vCPU-minutes."]}}